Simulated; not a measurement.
{"series": "Guests put into the same voids of amorphous Ta₂N, in which only the guest changes", "guest": "Mo", "host": "amorphous Ta₂N", "what": "One extra Mo atom, put in turn into each cell's roomiest void and the roomiest that lies 4.5 Å or more from that, and the lowest way that was found out of the place in which it comes to rest. That can be the site of a host atom, which it has pushed away. These are single hops, often uphill or with neighbours moving too, and not a path across the film.", "method": "Plane-wave PAW DFT in our DFT code, in neutral cells at the host's own lattice, with a Gaussian smearing of 0.1 eV and no vibrational terms. r²SCAN relaxed the atoms to about 0.025 eV/Å, and ran climbing-image elastic bands to 0.06, at the one k-point (¼, ¼, ¼) and without the program's default test that a top has only one unstable direction. Its energies are single points with a search for lower electronic states, on a shifted 2×2×2 mesh, with a smooth cutoff centred on 510 eV, and are extrapolated to no smearing. PBEsol and RPBE have the same structures, scaled to the host's volume in that functional, with no relaxation or search of their own, so a very low barrier can come out negative. They start from r²SCAN's state, or for a foreign guest from V to Ni afresh, with a moment on it.", "search": "The learned potential PET-MAD-S 1.6 let the guest fall, up to six times, to any lower state that it found within 2 Å or behind a barrier under 0.3 eV. It then pulled it in up to 16 directions until it rested in a well 2 Å or more away, and relaxed up to six of those paths. r²SCAN ran up to four of the lowest. From r²SCAN's start, the learned potential PET-MAD then made bands to up to 32 points around the guest, and r²SCAN ran up to three of the lowest. Where r²SCAN met a lower start, both searches proposed again from there, for up to six rounds in all. r²SCAN's lowest band from the last start that moves the guest 1.8 Å or more is given, with any that ends in a well preferred. In 1 of the voids a like guest's result pointed to a much lower path or site, so its path, or its whole structure with this guest in its place, was tried too, with more rounds from any lower start. ", "definitions": "The solution energy is the cell's with the guest, less the host's and that of an atom of the guest's element. Where the host relaxed to a lower state once the guest was taken out, that state is the reference (host_settled_by_eV). The barrier is the path's top over its start, and the top over the element is the sum of those two. Any settling of the glass along the path counts in its top and end. An element's reference is its crystal, relaxed in each functional: body-centred cubic Mo. A rate is (kT/h) exp(−barrier/kT), with that prefactor assumed, for a guest that is already at the start. It ignores the hop back, and so is no rate of diffusion. Neighbours lie within 0.45 Å of the sum of the two covalent radii. Charges and volumes are Bader's, and are null where the program warned of unstable basins at or beside the guest, and for Be, whose charges proved erratic. Moments are Hirshfeld's, and in a host that is otherwise no magnet a small one on the cell alone may be an artefact. atoms_near lists those within 3.6 Å of the guest, by their x, y and z from it in Å. band is at the one k-point, and gives each image's distance of the guest from its start in Å, and its energy in eV. Of the other bands, an unfinished one was usually stopped as too high, so its top is no saddle, and one to no well ends under 0.05 eV below its top. band's_warnings are the program's own codes. estimated_change_at_a_relaxed_volume_eV comes from the pressures and the bulk modulus, and isn't included in any value.", "lab_check": "This missed its check. It rests on three loose measurements of Cu's activation energy, with a mark of 25% on average. The last probably includes the energy of solution, and our mean top over the element is 58% under it. We found no value that we could use for amorphous Ta–N, Ta–Si–N, Ti–Si–N, W–N or a carbide. In 32 scored cases in metallic glasses the same barrier was on average 53% off, and too low in all. So these single hops' barriers and rates shouldn't be taken for those of long-range diffusion. No solution energy was checked.", "known_errors": "Sites differ, so in nitrides and carbides a case's mean solution energy has a standard error of about 0.24 eV (34% of its typical size), and its mean barrier one of 0.23 eV (18%). In other hosts those are 0.16 eV (26%) and 0.18 eV (16%). A missed path leaves a barrier too high, and a missed site leaves a solution energy too high and usually its barrier too low. A settling of the glass that no run exposed counts as binding, and leaves a solution energy too low. The later rounds of the search lowered the first round's top by over 0.1 eV in 161 of 791 voids. In 5% of hops the motion across the top is chiefly the host's, so the barrier of the guest's own step may differ. In 15 cases, a search twice as hard from another seed moved 90 solution energies by a mean of 0.24 eV (31% of their mean size): 22 down and 14 up by over 0.1 eV, and at worst by 2.0. It moved 88 barriers by a mean of 0.29 eV (22% of their mean size): 22 down and 24 up by over 0.1 eV, and at worst by 2.5. It moved those 15 cases' mean barriers by a mean of 0.16 eV (12% of their mean size). Going from the one k-point to the mesh moved 1309 barriers of voids and vacancies by a mean of 0.05 eV (5% of their mean size), and a 3×3×3 mesh then moved 16 voids' barriers by a mean of 0.02 eV (1% of their mean size). VASP's r²SCAN, on the same structures, differed from 23 barriers by a mean of 0.005 eV (0.5% of their mean size). The test of a top's order left 13 voids' barriers unchanged, 12 of them in metallic glasses. Three more, in trial cells of nitrides, gave no comparison, as the repeat found a lower start. No larger cell was tried.", "the_host": {"cells": "3 periodic cells with no surface, chosen from four or five for a low energy and no strong Bragg peak, though so small a cell can be partly ordered or demixed. Learned potentials quenched them from the melt (NEP89, under 1 GPa, at about 600 K/ps; PET-MAD-S 1.6 at about 3000 K/ps), with springs to keep hot anions from pairing. The learned PET-MAD-S 1.6 annealed each briefly and kept whichever of 460 or more local disturbances, swaps of unlike atoms among them, lowered it, and r²SCAN relaxed it to about zero stress. Such a glass can still settle further, and a deposited film can be more porous, less pure or crystalline.", "atoms_in_a_cell": {"N": 36, "Ta": 72}, "in_r²SCAN_without_spin": {"density_g_cm3": 14.87, "one_cell's_rough_bulk_modulus_GPa": 240, "states_at_the_Fermi_level_per_eV_and_atom": 0.42, "mean_Bader_charges_e": {"N": -1.76, "Ta": 0.88}}}, "over_the_voids": {"top_over_the_element_eV": {"count": 6, "r²SCAN's_range": [1.43], "r²SCAN's_standard_error": 0.22, "methods'_agreement_beyond_0.05_eV": {"on_each_member's_sign": {"agree": 6, "disagree": 0}, "on_each_pair's_order": {"agree": 11, "disagree": 3, "too_close_to_tell": 1}}}}, "voids": [{"cell": 1, "host_settled_by_eV": {"r²SCAN": 0.23}, "in_r²SCAN": {"start's_distance_from_the_void_Å": 1.1, "at_the_start": {"neighbours": {"N": {"count": 3, "shortest_Å": 2.1, "mean_Å": 2.18}, "Ta": {"count": 11, "shortest_Å": 2.62, "mean_Å": 3.0}}, "charge_e": 0.18, "volume_Å³": 15.8, "moment_μB": 0.0}, "host_atoms_displaced_over_1_Å_at_the_start": {"N": 1}, "rise_in_the_cell's_pressure_on_insertion_GPa": 1.78, "estimated_change_at_a_relaxed_volume_eV": {"solution_energy": -0.02, "barrier": 0.01}, "at_the_top": {"neighbours": {"N": {"count": 4, "shortest_Å": 2.1, "mean_Å": 2.23}, "Ta": {"count": 10, "shortest_Å": 2.65, "mean_Å": 3.16}}, "charge_e": 0.78, "volume_Å³": 16.0, "moment_μB": 0.0, "atoms_near": "N -1.43 -0.25 -1.52; N 2.05 -0.86 0.22; N 1.30 1.78 0.40; N -1.39 1.64 0.96; Ta 1.79 -0.26 -1.94; Ta 0.69 1.22 2.26; Ta -0.78 -2.30 -1.53; Ta 1.37 -2.76 0.22; Ta -2.55 1.50 -0.91; Ta -2.30 0.41 2.21; Ta -0.29 3.34 0.61; Ta 2.16 -1.15 2.54; Ta -0.48 0.01 -3.51; Ta 3.41 0.69 0.70"}, "moving_most_across_the_top": "the guest", "at_the_end": {"neighbours": {"N": {"count": 4, "shortest_Å": 2.06, "mean_Å": 2.18}, "Ta": {"count": 9, "shortest_Å": 2.52, "mean_Å": 2.96}}, "charge_e": 0.46, "volume_Å³": 15.0, "moment_μB": 0.0}, "jump_Å": 3.07, "neighbours_left_behind": 8, "other_atoms_that_moved_over_1_Å": ["Ta 1.1"], "band": [[0.0, 0.0], [0.2, 0.16], [0.1, 0.1], [0.5, 0.49], [0.9, 0.53], [1.3, 1.31], [1.8, 1.87], [2.5, 1.75], [2.9, 1.32], [3.0, 0.97], [3.1, 0.47]], "other_bands'_tops_eV": ["2.11 (unfinished)", "2.38 (unfinished)", "2.41 (unfinished)", "2.51 (unfinished)", "3.84 (unfinished)", "3.87 (unfinished)"], "moved_with_spin": false, "rise_in_the_cell's_pressure_from_start_to_top_GPa": -0.25}}, {"cell": 1, "top_over_the_element_eV": {"r²SCAN": 2.16, "PBEsol": 2.1, "RPBE": 2.01}, "in_r²SCAN": {"start's_distance_from_the_void_Å": 0.3, "at_the_start": {"neighbours": {"N": {"count": 3, "shortest_Å": 2.06, "mean_Å": 2.18}, "Ta": {"count": 11, "shortest_Å": 2.63, "mean_Å": 3.03}}, "charge_e": 0.23, "volume_Å³": 16.2, "moment_μB": 0.0}, "host_atoms_displaced_over_1_Å_at_the_start": {}, "rise_in_the_cell's_pressure_on_insertion_GPa": 1.49, "estimated_change_at_a_relaxed_volume_eV": {"solution_energy": -0.05, "barrier": -0.09}, "at_the_top": {"neighbours": {"N": {"count": 2, "shortest_Å": 2.15, "mean_Å": 2.26}, "Ta": {"count": 9, "shortest_Å": 2.57, "mean_Å": 2.99}}, "charge_e": 0.05, "volume_Å³": 18.2, "moment_μB": 0.0}, "moving_most_across_the_top": "the guest", "at_the_end": {"neighbours": {"N": {"count": 1, "shortest_Å": 2.19, "mean_Å": 2.19}, "Ta": {"count": 9, "shortest_Å": 2.65, "mean_Å": 2.86}}, "charge_e": -0.32, "volume_Å³": 19.0, "moment_μB": 0.0}, "jump_Å": 2.25, "neighbours_left_behind": 8, "other_atoms_that_moved_over_1_Å": ["Ta 2.2"], "band": [[0.0, 0.0], [0.1, 0.84], [0.2, 1.66], [0.3, 1.46], [0.9, 1.77], [1.8, 1.11], [2.2, 0.45], [2.2, 0.44], [2.2, 0.2]], "other_bands'_tops_eV": ["1.97", "2.20", "2.19 (unfinished)", "2.20 (unfinished)", "2.50 (unfinished)"], "moved_with_spin": false, "rise_in_the_cell's_pressure_from_start_to_top_GPa": 1.14}}, {"cell": 2, "in_r²SCAN": {"start's_distance_from_the_void_Å": 1.6, "at_the_start": {"neighbours": {"N": {"count": 2, "shortest_Å": 2.26, "mean_Å": 2.43}, "Ta": {"count": 11, "shortest_Å": 2.46, "mean_Å": 2.97}}, "charge_e": -0.33, "volume_Å³": 17.4, "moment_μB": 0.0}, "host_atoms_displaced_over_1_Å_at_the_start": {"Ta": 1}, "rise_in_the_cell's_pressure_on_insertion_GPa": 2.77, "estimated_change_at_a_relaxed_volume_eV": {"solution_energy": -0.15, "barrier": -0.07}, "at_the_top": {"neighbours": {"N": {"count": 1, "shortest_Å": 2.23, "mean_Å": 2.23}, "Ta": {"count": 8, "shortest_Å": 2.49, "mean_Å": 2.66}}, "charge_e": -0.77, "volume_Å³": 17.6, "moment_μB": 0.0}, "moving_most_across_the_top": "N, 3.6 Å from the guest", "at_the_end": {"neighbours": {"N": {"count": 1, "shortest_Å": 2.09, "mean_Å": 2.09}, "Ta": {"count": 10, "shortest_Å": 2.46, "mean_Å": 2.92}}, "charge_e": -0.26, "volume_Å³": 17.1, "moment_μB": 0.0}, "jump_Å": 2.23, "neighbours_left_behind": 7, "other_atoms_that_moved_over_1_Å": ["N 2.0", "Ta 1.7", "Ta 1.3"], "band": [[0.0, 0.0], [0.6, 0.51], [1.1, 0.7], [1.4, 1.07], [1.6, 1.31], [1.7, 1.35], [1.8, 1.55], [1.9, 1.04], [1.9, 0.88], [2.1, 1.24], [2.2, 1.26]], "band's_warnings": ["neb_end_point"], "other_bands'_tops_eV": ["2.10", "2.21", "2.21", "2.22", "2.23", "2.32 (unfinished)"], "moved_with_spin": false, "rise_in_the_cell's_pressure_from_start_to_top_GPa": 0.55}}, {"cell": 2, "took_the_site_of_a_host_atom": "N", "top_over_the_element_eV": {"r²SCAN": 1.43, "PBEsol": 1.19, "RPBE": 1.43}, "host_settled_by_eV": {"r²SCAN": 0.27}, "in_r²SCAN": {"start's_distance_from_the_void_Å": 2.1, "at_the_start": {"neighbours": {"N": {"count": 4, "shortest_Å": 2.18, "mean_Å": 2.22}, "Ta": {"count": 9, "shortest_Å": 2.59, "mean_Å": 2.92}}, "charge_e": 0.48, "volume_Å³": 15.1, "moment_μB": 0.0, "atoms_near": "N -0.87 -0.72 1.86; N -1.78 -1.07 -0.68; N -0.34 1.44 -1.62; N 2.17 0.71 0.47; Ta -1.16 2.31 0.16; Ta 1.26 -0.89 2.12; Ta -1.05 -2.56 0.64; Ta 1.87 1.41 -1.64; Ta -2.67 0.07 1.05; Ta -0.25 -0.27 -2.85; Ta 2.89 -0.90 -0.58; Ta 1.54 2.32 1.58; Ta -0.73 1.16 3.07; N 0.87 3.27 -0.14; N -0.19 -3.29 -1.27"}, "host_atoms_displaced_over_1_Å_at_the_start": {"N": 3}, "rise_in_the_cell's_pressure_on_insertion_GPa": 0.94, "estimated_change_at_a_relaxed_volume_eV": {"solution_energy": -0.06, "barrier": -0.04}, "at_the_top": {"neighbours": {"N": {"count": 4, "shortest_Å": 2.11, "mean_Å": 2.34}, "Ta": {"count": 10, "shortest_Å": 2.41, "mean_Å": 3.01}}, "charge_e": 0.36, "volume_Å³": 15.4, "moment_μB": 0.0}, "moving_most_across_the_top": "the guest", "at_the_end": {"neighbours": {"N": {"count": 2, "shortest_Å": 2.06, "mean_Å": 2.07}, "Ta": {"count": 9, "shortest_Å": 2.54, "mean_Å": 2.86}}, "charge_e": 0.13, "volume_Å³": 16.0, "moment_μB": 0.0}, "jump_Å": 1.84, "neighbours_left_behind": 8, "other_atoms_that_moved_over_1_Å": [], "band": [[0.0, 0.0], [0.1, 0.11], [0.5, 0.25], [0.8, 0.27], [1.0, 0.44], [1.2, 0.47], [1.5, 0.5], [1.7, 0.4], [1.8, 0.25], [1.8, 0.16]], "other_bands'_tops_eV": ["2.69 (unfinished)", "3.17 (unfinished)", "4.10 (unfinished)"], "moved_with_spin": false, "rise_in_the_cell's_pressure_from_start_to_top_GPa": 0.42}}, {"cell": 3, "top_over_the_element_eV": {"r²SCAN": 1.66, "PBEsol": 1.61, "RPBE": 1.38}, "in_r²SCAN": {"start's_distance_from_the_void_Å": 0.2, "at_the_start": {"neighbours": {"N": {"count": 2, "shortest_Å": 2.07, "mean_Å": 2.17}, "Ta": {"count": 10, "shortest_Å": 2.57, "mean_Å": 2.88}}, "charge_e": -0.15, "volume_Å³": 16.7, "moment_μB": 0.0}, "host_atoms_displaced_over_1_Å_at_the_start": {}, "rise_in_the_cell's_pressure_on_insertion_GPa": 1.4, "estimated_change_at_a_relaxed_volume_eV": {"solution_energy": -0.04, "barrier": -0.19}, "at_the_top": {"neighbours": {"N": {"count": 1, "shortest_Å": 2.01, "mean_Å": 2.01}, "Ta": {"count": 10, "shortest_Å": 2.52, "mean_Å": 2.94}}, "charge_e": -0.42, "volume_Å³": 18.9, "moment_μB": 0.0}, "moving_most_across_the_top": "N, 3.5 Å from the guest", "at_the_end": {"neighbours": {"N": {"count": 2, "shortest_Å": 2.01, "mean_Å": 2.07}, "Ta": {"count": 9, "shortest_Å": 2.65, "mean_Å": 2.9}}, "charge_e": -0.23, "volume_Å³": 18.5, "moment_μB": 0.0}, "jump_Å": 3.77, "neighbours_left_behind": 9, "other_atoms_that_moved_over_1_Å": ["Ta 2.0", "N 1.4", "N 1.0"], "band": [[0.0, 0.0], [0.0, 0.31], [1.1, 1.71], [1.3, 1.65], [1.8, 2.27], [2.6, 2.35], [2.8, 2.63], [3.3, 1.95], [3.4, 1.99], [3.6, 2.09], [3.8, 2.0]], "band's_warnings": ["neb_end_point"], "other_bands'_tops_eV": ["3.57 (unfinished)", "3.97 (unfinished)", "4.02 (unfinished)", "4.28 (unfinished)", "3.50 (unfinished)"], "moved_with_spin": false, "rise_in_the_cell's_pressure_from_start_to_top_GPa": 2.0}}, {"cell": 3, "doubts": ["Some of these results are doubtful; see the notes after them."], "host_settled_by_eV": {"r²SCAN": 0.02}, "in_r²SCAN": {"start's_distance_from_the_void_Å": 1.7, "at_the_start": {"neighbours": {"N": {"count": 3, "shortest_Å": 2.12, "mean_Å": 2.29}, "Ta": {"count": 10, "shortest_Å": 2.54, "mean_Å": 2.96}}, "charge_e": 0.18, "volume_Å³": 15.7, "moment_μB": 0.0}, "host_atoms_displaced_over_1_Å_at_the_start": {"N": 1, "Ta": 1}, "rise_in_the_cell's_pressure_on_insertion_GPa": 1.29, "estimated_change_at_a_relaxed_volume_eV": {"solution_energy": -0.06, "barrier": -0.11}, "at_the_top": {"neighbours": {"N": {"count": 2, "shortest_Å": 2.07, "mean_Å": 2.14}, "Ta": {"count": 11, "shortest_Å": 2.74, "mean_Å": 3.14}}, "charge_e": 0.31, "volume_Å³": 17.1, "moment_μB": 0.0}, "moving_most_across_the_top": "Ta, 3.6 Å from the guest", "at_the_end": {"neighbours": {"N": {"count": 3, "shortest_Å": 2.09, "mean_Å": 2.23}, "Ta": {"count": 11, "shortest_Å": 2.82, "mean_Å": 3.13}}, "charge_e": 0.6, "volume_Å³": 16.5, "moment_μB": 0.0}, "jump_Å": 2.36, "neighbours_left_behind": 6, "other_atoms_that_moved_over_1_Å": ["Ta 2.6"], "band": [[0.0, 0.0], [0.3, 0.04], [0.4, 0.4], [0.6, 0.73], [0.6, 0.97], [0.6, 0.13], [0.5, -0.03], [0.7, -0.24], [2.0, -0.39], [2.3, -0.61], [2.4, -0.7]], "other_bands'_tops_eV": ["1.24", "1.24", "1.24"], "moved_with_spin": false, "rise_in_the_cell's_pressure_from_start_to_top_GPa": 1.13}, "notes_on_the_results": {"doubts": ["The motion across the top is chiefly that of other atoms, so the barrier of the hopping atom's own step may differ."]}}], "run_times": ["a search for paths on the learned potential PET-MAD-S 1.6 (109 atoms): 4,170 s on 16 vCPUs (AMD EPYC).", "r²SCAN relaxations and elastic bands in our DFT code, for a guest in a void, 14 runs (109 atoms): 47 to 144 s each on one H200.", "searches for saddles and their ends with the learned potential PET-MAD, and not DFT, 7 runs (109 atoms): 1,659 to 4,686 s each on 16 vCPUs (AMD EPYC, Intel Xeon).", "a search for paths on the learned potential PET-MAD-S 1.6 (109 atoms): 955 s on 4 vCPUs (Intel Xeon).", "searches for lower electronic states, and single points in r²SCAN, PBEsol and RPBE, in our DFT code, 10 runs (108 to 109 atoms): 51 to 151 s each on one H200.", "r²SCAN relaxations and elastic bands in our DFT code, for a guest in a void (109 atoms): 46 s on one H100.", "searches for lower electronic states, and single points in r²SCAN, PBEsol and RPBE, in our DFT code, 2 runs (108 to 109 atoms): 56 to 173 s each on one H100.", "r²SCAN relaxation of an element's crystal in our DFT code (1 atoms): 9 s on 8 vCPUs (AMD EPYC).", "PBEsol relaxation of an element's crystal in our DFT code (1 atoms): 7 s on 8 vCPUs (AMD EPYC).", "RPBE relaxation of an element's crystal in our DFT code (1 atoms): 6 s on 8 vCPUs (AMD EPYC)."]}